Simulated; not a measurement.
{"formula": "Nb8Ir", "space_group": "I4/mmm", "property": "electric field gradients and quadrupole couplings", "method": {"name": "r²SCAN", "program": "dft", "known_error": "These runs use's own PAW data, which differ from the ground state's."}, "notes": ["The gradients are for atoms at rest. Vzz is the tensor's principal value of largest size. A coupling is the size of eQVzz/h, for the isotope's tabulated quadrupole moment Q (Stone, IAEA, INDC(NDS)-0833, 2021). A site's number counts its element's sites in the structure's order.", "Spin–orbit coupling is left out, which can move the gradients at and beside Ir. In our tests it moved some heavy elements' by next to nothing, and Bi's in Bi₂Se₃ by over half."], "caution": "Some of these results are doubtful; see the notes after them.", "structure": {"cell": {"a": 9.764, "c": 3.299}, "sites": [["Nb", "8h", 0.3361, 0.3361, 0], ["Nb", "8i", 0.3302, 0, 0], ["Ir", "2a", 0, 0, 0]], "relaxed_in": "r²SCAN", "starting_structure": "a guess, made by putting other elements into a known structure and scaling its cell"}, "values": {"sites": {"Nb1": {"Vzz_1e21_V_per_m2": 2.95, "asymmetry": 0.31, "isotope": "93Nb", "quadrupole_coupling_size_MHz": 22.8, "highest_NQR_line_MHz": 3.78}, "Nb2": {"Vzz_1e21_V_per_m2": 3.27, "asymmetry": 0.21, "isotope": "93Nb", "quadrupole_coupling_size_MHz": 25.3, "highest_NQR_line_MHz": 4.21}, "Ir": {"Vzz_1e21_V_per_m2": 26.6, "asymmetry": 0.0, "Vzz_axis": "along c", "isotope": "191Ir", "quadrupole_coupling_size_MHz": 526, "highest_NQR_line_MHz": 263}}}, "ground_state": {"method": "r²SCAN", "program": "dft", "energy_above_hull_meV_per_atom": 15, "magnetic_order": "none"}, "notes_on_the_results": {"notes": ["By Löwdin's projections in the DFT code, Ir's d orbitals hold 7.87 electrons, and dxy + dx²−y² − (dxz + dyz)/2 − dz² is −0.01, with z along the axis of Vzz. These counts move charge from anions to cations, so they compare only between sites with like neighbours, and to about 0.03 electron. A positive imbalance makes Vzz more positive, but uneven p orbitals, which aren't counted, often outweigh it.", "The gradient at Ir is less sure than the known error says.", "At Nb1 and Nb2, a coarser mesh of k-points may change the gradient by up to a quarter, or by 0.04 × 10²¹ V/m² where it is small."]}, "run_times": {"this_property": ["r²SCAN single point with electric field gradients (9 atoms, 2,592 k-points): 94 s on 4 vCPUs (Intel Xeon).", "r²SCAN single point with electric field gradients on a coarser k-mesh as a check (9 atoms, 1,280 k-points): 41 s on 4 vCPUs (Intel Xeon).", "r²SCAN single point (9 atoms, 648 k-points): 22 s on 4 vCPUs (Intel Xeon).", "Together these used 10 vCPU-minutes."]}}